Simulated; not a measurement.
{"formula": "Y3O4Br", "space_group": "Cmcm", "property": "self-trapping of a carrier as a small polaron", "of": {"carrier": "electron"}, "method": {"name": "r²SCAN supercell at one k-point, searched from several distortions in PBEsol, with the carrier's self-interaction avoided by taking its energy from an orbital of the distorted, neutral cell and its forces from a run with a twentieth of it, and corrected for the cell's size", "program": "VASP 6.6.1, with our DFT code for the permittivities, and pydefect 0.10.1 for the correction", "known_error": "In 34 cases in oxides and halides, of which only three were free holes, it agreed with measurement on whether a carrier traps itself."}, "notes": ["The remaining notes are on the crystal's structure and ground state.", "The gap in r²SCAN is typically 20 to 30% too narrow, by our tests."], "caution": "Some of these results are doubtful; see the notes after them.", "values": {"trapping_energy_eV": null}, "structure": {"cell": {"a": 4.064, "b": 11.721, "c": 11.616}, "sites": [["Y", "4c", 0, 0.3819, 0.25], ["Y", "8f", 0, 0.3141, 0.603], ["O", "4c", 0, 0.5666, 0.25], ["O", "4c", 0, 0.809, 0.25], ["O", "8f", 0, 0.27, 0.0896], ["Br", "4a", 0, 0, 0]], "relaxed_in": "r²SCAN", "starting_structure": "a calculated one from the Materials Project"}, "ground_state": {"method": "r²SCAN", "program": "our DFT code", "energy_above_hull_meV_per_atom": 0, "magnetic_order": "none"}, "notes_on_the_results": {"notes": ["The supercell has 80 atoms, and its images lie 11.6 Å apart. In that cell, at one mean-value k-point, away from Γ, VASP relaxed three starting distortions with PBEsol, and then with r²SCAN the two lowest that stayed localised. In r²SCAN, at that k-point, the undistorted cell's lowest empty orbital is 83% on Y and 13% on Br, counting only what lies within spheres about the atoms, which would miss much of it if it is s-like. The electron's level is the energy of the lowest empty orbital of the distorted, neutral cell.", "The numbers below aren't settled, and the electron may not be trapped at all, since it is spread over many atoms, and bound only by the correction for the cell's size.", "The electron may trap itself, but gains only 0.15 eV over a free one at the conduction-band bottom, which is within this method's error. Its level lies 1.09 eV below that edge, and the distortion costs 0.94 eV of that. In this small cell the electron is on the verge of spreading out, so these numbers are for the lowest-energy structure in which it stayed localised. The true polaron may be a little wider, with a slightly different energy, and its level's depth is less certain than usual.", "23% of its orbital is on one Y, with 29% in all on two more Y and 14% in all on two Br, up to 4.8 Å away. The first Y's 5 bonds to O, of 2.21 to 2.30 Å, change by between −0.01 and +0.07 Å, and its 3 bonds to Br, of 3.21 to 3.87 Å, lengthen by between 0.06 and 0.19 Å.", "These energies already include pydefect's correction for the cell's small size, mostly for the ions' polarisation beyond it. It lowers the electron's energy by 0.32 eV and deepens its level by 0.64 eV, but those parts depend on the supercell, and only the totals belong to the crystal. The correction uses a high-frequency permittivity of 3.7 to 3.8 by axis, and a static permittivity of 9.4 to 15.0 by axis.", "Hopping barrier: not settled, since at a hop's midpoint the carrier spreads too far for this cell to show whether it is still bound."]}, "run_times": {"this_property": ["Our DFT code, r²SCAN single point (16 atoms, 40 k-points): 7 s on 4 vCPUs (Intel Xeon 6975P-C).", "Our DFT code, r²SCAN DFPT Γ-point phonons, permittivity and Born charges with their ground state (16 atoms, 40 k-points, further k-points of its own for the field's response): 46 s on 16 vCPUs (AMD EPYC).", "pydefect, finite-size charge corrections, 5 runs: 3 to 4 s each on 4 vCPUs (AMD EPYC), summing to 19 s."]}}